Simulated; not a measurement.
{"formula": "Fe5Co3", "space_group": "Cmmm", "property": "optical response and colour of a metal", "method": {"name": "r²SCAN", "program": "dft", "known_error": "In our tests on 21 metals, its reflectance near 633 nm missed the measured one by 4 percentage points in the median, but by 19 to 28 in copper, TiN and AuAl₂, and in an earlier test by 38 in VN."}, "notes": ["The spectrum is that of independent particles, without local fields or spin–orbit coupling. The free electrons' damping isn't calculated, but taken as 0.1 eV. The transitions between bands are smeared by 0.1 eV, and their lifetimes, which would smooth peaks and dips, are left out.", "A reflectance is a flat surface's at normal incidence, and the colour is that of its mirror reflection in daylight. They and ε are means over polarisations. The film is free-standing and has that mean ε, and the sunlight is AM1.5G. The sphere is far smaller than the wavelength, and a value for a range is a mean over photon energy. The dip is the lowest clear local minimum from 390 to 750 nm, and its place is only rough.", "These are the figures of the magnetic order that is given, and can change much with that order. The plasma energy and colour can be far off if the moments are false.", "The lowest plasmon is taken as the first energy at which ε₁ rises through zero with an ε₂ under 2, or under 5 if that zero is sharp. The strongest peak of energy loss can lie far higher.", "The remaining notes are on the crystal's structure and ground state.", "r²SCAN can give a metal moments that are too large, or that the real one lacks, and can choose the wrong order."], "structure": {"cell": {"a": 5.671, "b": 8.023, "c": 4.01}, "sites": [["Fe", "2a", 0, 0, 0], ["Fe", "4e", 0.25, 0.25, 0], ["Fe", "4h", 0.2509, 0, 0.5], ["Co", "2b", 0.5, 0, 0], ["Co", "4j", 0, 0.2501, 0.5]], "relaxed_in": "r²SCAN", "starting_structure": "a calculated one from the Alexandria database"}, "values": {"unscreened_plasma_energy_of_free_electrons_eV": 6.12, "polarisation_of_plasmon_and_onset": "none, as they are those of the mean ε", "lowest_plasmon_eV": 6.96, "interband_onset_eV": null, "reflectance_percent": {"450 nm": 53, "550 nm": 52, "633 nm": 54, "650 nm": 54}, "permittivity_at_633_nm": {"ε1": -0.82, "ε2": 19}, "dip_in_reflectance": {"wavelength_nm": 520, "reflectance_percent": 51}, "interband_ε2": {"0.5 eV": 20, "0.75 eV": 36, "1 eV": 33, "1.25 eV": 22, "1.5 eV": 21, "2 eV": 19, "3 eV": 18, "5 eV": 5.4}, "plasmonic_quality_−ε1/ε2_at_633_nm": 0.04, "colour_CIELAB": {"L*": 77, "a*": 2, "b*": 0, "C*": 2}, "sunlight_absorbed_by_an_opaque_piece_percent": 38, "daylight_through_a_10_nm_film_percent": 24, "width_of_hyperbolic_range_eV": 0.0, "absorption_of_a_small_sphere_in_water_um2_per_um3": {"400 to 700 nm": 13, "700 to 1350 nm": 5.6}, "mean_interband_ε2_from_800_to_2500_nm": 28}, "ground_state": {"method": "r²SCAN", "program": "dft", "energy_above_hull_meV_per_atom": 0, "magnetic_order": "ferromagnetic"}, "notes_on_the_results": {"notes": ["The mean ε₁ first rises through zero at 2.11 eV, but with an ε₂ of 19 that is too damped to count as a plasmon. The lowest zero that is sharp, or has little loss, is the plasmon at 6.96 eV. By axis, the lowest plasmons are: 6.96 eV (a zero at 2.16 eV is too damped) along a, 6.97 eV (a zero at 2.18 eV is too damped) along b and 6.95 eV (a zero at 1.95 eV is too damped) along c.", "Up to 8 eV, the mean ε₂ of the transitions between bands has local peaks of 45 at 0.9 eV and 6.9 at 7.6 eV. It is already over 1 at 0.3 eV, the lowest energy that is looked at, so no onset is given. A clear window, in which it stays under 1 just above the plasmon, is looked for only where the plasmon lies under 5 eV.", "The absorption of a small sphere of it in water has no strong, clear peak between 0.5 and 5 eV, but rises to 88 μm² per μm³ by 5 eV. The sphere's plasmon needs ε₁ near −3.5 and a small ε₂.", "From 2.70 eV to 3.16 eV, ε₁ is negative for one polarisation and positive for another, and that is the widest of several such stretches. But to count as hyperbolic it has to be larger in size than ε₂ in both, and no such range is 0.05 eV wide. Within that stretch it comes nearest at 3.08 eV, where ε is 0.43 + 18i along a, −0.73 + 18i along b and −0.70 + 18i along c."]}, "run_times": {"this_property": ["r²SCAN single point with independent-particle optics (8 atoms, 864 k-points, 216-point k-mesh for the optics, 149 bands, k·p interpolation between the k-points, spin-polarised): 84 s on 16 vCPUs (AMD EPYC)."]}}